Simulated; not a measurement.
{"formula": "LiCaAlF6", "space_group": "P-31c", "property": "the elastic constants, and the bulk, shear and Young's moduli, in a hybrid", "method": {"name": "small strains in a hybrid, starting from the crystal as relaxed in r²SCAN0", "program": "dft", "run_in": "r²SCAN0", "as_run": ["The DFT code strained the relaxed crystal in r²SCAN0. Its stresses are corrected for a coarse k-mesh by runs of r²SCAN."], "in_general": "The crystal is strained slightly along each independent direction, in the hybrid that relaxed it and its own magnetic order. Each cell's atoms are relaxed on a coarse k-mesh, and r²SCAN's change of stress on a fine one corrects for that, except in a magnetic or correlated insulator, or where a strain nearly closes r²SCAN's gap. The moduli are Hill's means at 0 K. The DFT code relaxes the crystal and each strained cell's atoms, and gives the stresses. Our own scripts combine them and fit the constants."}, "notes": ["The DFT code strained the relaxed crystal in r²SCAN0. Its stresses are corrected for a coarse k-mesh by runs of r²SCAN."], "structure": {"cell": {"a": 4.956, "c": 9.633}, "sites": [["Li", "2c", "1/3", "2/3", 0.25], ["Ca", "2b", 0, 0, 0], ["Al", "2d", "2/3", "1/3", 0.25], ["F", "12i", 0.0288, 0.376, 0.6439]], "relaxed_in": "r²SCAN0", "starting_structure": "a measured one from the Crystallography Open Database"}, "values": {"bulk_modulus_in_GPa": 77, "shear_modulus_in_GPa": 41, "Young's_modulus_in_GPa": 104}, "notes_on_the_results": {"notes": ["Elastic constants in GPa (atoms relaxed under strains of about 1%, x along a and y in the plane of a and b): C₁₁ = 129, C₁₂ = 47.4, C₁₃ = 56.4, C₃₃ = 117, C₄₄ = 55.9, C₁₅ = 20.8.", "A polycrystal, by Hill's mean: bulk modulus 77.2 GPa, shear modulus 40.6 GPa, Young's modulus 104 GPa, Poisson's ratio 0.28.", "Held at the hybrid's lattice and not its own, and with its atoms relaxed, r²SCAN gives a bulk modulus of 79.8 GPa and a shear modulus of 40.0 GPa."]}, "run_times": {"this_calculation": ["r²SCAN relaxation in a fixed cell for the elastic constants, 5 runs (18 atoms, 108 k-points, 4 steps): 6 to 10 s each on 16 vCPUs (AMD EPYC), summing to 44 s.", "r²SCAN0 relaxation in a fixed cell for the elastic constants, 4 runs (18 atoms, 32 k-points, 2 steps): 14 to 23 s each on 16 vCPUs, summing to 70 s.", "r²SCAN single point for the elastic constants, 8 runs (18 atoms): from 5 s (32 k-points) to 22 s (108 k-points) on 4 vCPUs, summing to 1.9 min.", "Together these used 38 vCPU-minutes."]}}